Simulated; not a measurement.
{"formula": "Sc2Si3", "space_group": "Fdd2", "property": "orbital make-up of the electronic states", "method": {"name": "r²SCAN, with Löwdin's projections of the states", "program": "our DFT code", "known_error": "In our tests on 61 crystals, our DFT code and VASP agreed within 0.05 eV on a centre and 1 point on a share nine times in ten, but another choice of orbitals often changes a share by 10 to 60% of itself, and typically moves a centre by 0.1 eV, or by 0.3 for an early metal's d and 0.7 for a metal's p."}, "notes": ["Our DFT code projects the states on free atoms' orbitals, made orthogonal by Löwdin's method, and our own script averages over energy, so counts and shares are approximate.", "A shell's centre is the mean energy of the middle 80% of its filled states, over all its element's atoms, and its marks are the means around their 10% and 90% points. Its count includes its share of the bonds, so a formally empty shell has one too.", "Energies are from the Fermi level, and states are counted down to −17 eV. A shell may have gaps between its marks, so its centre is a mean and needn't be a level. Weight in a distant band can pull a mark far out, and the centre too.", "Densities of states are of both spins, and are converged to about 5%, except beside narrow peaks and in dips. Those at the Fermi level are averaged over about 0.1 eV, so beside a steep edge they take in its tail.", "The rest of the states lies in shells that aren't named, such as most elements' outer s, or in no orbital, as between the atoms. Most metals' empty p shells aren't projected on, so their neighbours' counts and shares take in part of that weight.", "The d shell of Sc is wide enough to take in part of the neighbours' states, so its weight in the filled states and at the Fermi level can be too high."], "values": {"filled_shells": {"Sc 3d": {"electrons_per_atom": 2.1, "centre_eV": -2.17, "lower_mark_eV": -6.6, "upper_mark_eV": -0.4}, "Si 3p": {"electrons_per_atom": 2.9, "centre_eV": -4.08, "lower_mark_eV": -8.9, "upper_mark_eV": -1.1}}, "states_at_the_fermi_level_per_eV_per_atom": 0.33, "mean_states_per_eV_per_atom_in_ranges_from_the_fermi_level": {"−1.5 to 0 eV": 0.47, "−0.3 to 0 eV": 0.37, "0 to 0.3 eV": 0.33, "0 to 1.5 eV": 0.52}, "shares_at_the_fermi_level_percent": {"Sc 3d": 56, "Si 3p": 29, "the rest": 15}, "states_at_the_fermi_level_per_eV_per_atom_of_its_element": {"Sc 3d": 0.46, "Si 3p": 0.16}}, "structure": {"cell": {"a": 9.038, "b": 13.715, "c": 5.326}, "sites": [["Sc", "16b", 0.0728, 0.1988, 0], ["Si", "8a", 0, 0, 0.1548], ["Si", "16b", 0.0723, 0.1203, 0.5019]], "relaxed_in": "r²SCAN", "starting_structure": "a calculated one from the Alexandria database"}, "ground_state": {"method": "r²SCAN", "program": "our DFT code", "energy_above_hull_meV_per_atom": 87, "magnetic_order": "none"}, "notes_on_the_results": {"notes": ["Within 1.5 eV of the Fermi level the density of states, per eV and atom and averaged over about 0.1 eV, is highest (0.76) at +1.45 eV. Within 1.5 eV of the Fermi level it is lowest (0.28) at +0.35 eV."]}, "run_times": {"this_property": ["Our DFT code, r²SCAN single point with density of states (10 atoms, 8×8×8 k-mesh, 15×15×15 k-mesh for the density of states): 38 s on 16 vCPUs (AMD EPYC)."]}}